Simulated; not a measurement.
{"formula": "AgGaSe2", "space_group": "I-42d", "property": "relaxed structure and formation energy", "method": {"name": "r²SCAN", "program": "dft", "known_error": "On compounds other than oxides and halides in our tests, it missed measured formation enthalpies by 0.06 eV per atom and volumes by 1.6% on average. Its competing phases and elements may have used one too. Put on one zero, their energies agreed within 0.13 meV per atom in nine of ten, but about one magnetic run in fifty ended in another state."}, "notes": ["A learned potential took the relaxation's first steps, and DFT finished it. No distortion of lower symmetry was looked for, except any that an order of spins or orbitals brings, so the crystal may be unstable against one.", "The hull is built from a list of measured and predicted phases of these elements, in the same method. Most of those were relaxed by a learned potential and then loosely by DFT, which in a few left the potential's cell as it was.", "In our tests the cohesive energies of 22 transition metals missed by 0.4 eV per atom on average, and a compound carries its elements' errors in proportion.", "The formation energy is relative to fcc Ag, α-Ga and trigonal Se.", "r²SCAN puts Cu's and Ag's filled d levels too high, so such a compound's gap is typically 0.6 to 1.1 eV too narrow, and can close."], "values": {"formation_energy_eV_per_atom": -0.542, "energy_above_hull_meV_per_atom": 0, "cohesive_energy_eV_per_atom": 3.23, "band_gap_eV": 0.84, "gap_is_direct": true, "least_direct_gap_eV": 0.84, "density_g_per_cm3": 5.6, "volume_Å3_per_atom": 24.87, "magnetic_order": "none", "dimensions_of_bonding": 3, "is_polar": false, "nearest_neighbours_Å": {"Ga–Se": 2.42, "Ag–Se": 2.65}, "neighbours": {"Ag": "4 Se at 2.65 Å [AgSe₄ tetrahedron, angles 106 to 118°]", "Ga": "4 Se at 2.42 Å [GaSe₄ tetrahedron]", "Se": "2 Ga at 2.42 Å and 2 Ag at 2.65 Å"}, "lowest_mixture_of_other_formulas": [{"formula": "AgGa5Se8", "space_group": "P-42m", "share_of_atoms": 0.636, "formation_energy_eV_per_atom": -0.651, "structure_is_by_analogy": true}, {"formula": "Ag9GaSe6", "space_group": "P2_13", "share_of_atoms": 0.364, "formation_energy_eV_per_atom": -0.242, "structure_is_from": "the Materials Project"}], "energy_above_that_mixture_meV_per_atom": -39}, "measured": ["Measured at an unlisted temperature: a = 5.973 Å and c = 10.880 Å (Hahn et al., Zeitschrift für anorganische und allgemeine Chemie, 1953; COD 1509351). The relaxed volume is 2.5% larger. In the measured cell, the relaxed fractional coordinates put every atom within 0.08 Å of its measured place.", "The measured band gap is 1.83 eV, at 10 K, by photoluminescence of free excitons, on a polycrystal, taken here to be of the form with space group I-42d (Nagaoka et al., Memoirs of the Faculty of Engineering, University of Miyazaki, 2010).", "The measured melting point is 1123 K, in an evacuated ampoule, by differential thermal analysis (Matsushita et al., Transactions of the Materials Research Society of Japan, 1996).", "The measured highest infrared-active phonon that isn't an LO mode is 252 cm⁻¹, by infrared spectroscopy (Camassel et al., Physical Review B, 1990).", "The measured refractive index is 2.684, for light of 1,045 nm polarised along c (quoted by Sun et al., Molecules, 2023).", "The measured refractive index is 2.704, for light of 1,045 nm polarised in the basal plane (quoted by Sun et al., Molecules, 2023).", "The measured elastic constants are C₁₁ = 80.1 GPa, C₁₂ = 51.6 GPa, C₁₃ = 52.6 GPa, C₃₃ = 70.7 GPa, C₄₄ = 21.2 GPa and C₆₆ = 24.7 GPa, by neutron scattering (quoted by Rodríguez Peña, thesis, 2019).", "A measured gap includes the effects of vibrations and of spin–orbit coupling, which usually narrow it, and an optical one is lower again by the exciton's binding. Where the gap is indirect, a value that isn't said to be direct or indirect may be the lowest direct gap.", "Measured: band gap 1.83 eV (direct).", "Measured: band gap 1.8 eV.", "Measured: band gap 1.83 eV.", "Measured: band gap 1.83 eV (chalcopyrite, 300 K).", "Measured: band gap 1.8 eV (powder, optical band gap).", "Measured: cohesive energy 3.651 eV per atom (mass spectrometry).", "Measured: density 5.84 g/cm³ (chalcopyrite, X-ray).", "Measured: density 5.71 g/cm³ (single crystal).", "Measured: formation enthalpy -239.4 kJ/mol (298 K, EMF).", "Measured: volume 24.42 Å³/atom (diffraction).", "Measured: volume 24.26 Å³/atom (diffraction)."], "structure": {"cell": {"a": 6.016, "c": 10.995}, "sites": [["Ag", "4a", 0, 0, 0], ["Ga", "4b", 0, 0, 0.5], ["Se", "8d", 0.2823, 0.25, 0.125]], "relaxed_in": "r²SCAN", "before_relaxation": {"source": "a measured one from the Crystallography Open Database", "space_group": "I-42d", "cell": {"a": 5.973, "c": 10.88}, "sites": [["Ag", "4a", 0, 0, 0], ["Ga", "4b", 0, 0, 0.5], ["Se", "8d", 0.27, 0.25, 0.125]]}}, "notes_on_the_results": {"notes": ["Through its 4 Se, Ag shares corners with 4 Ag (Ag–Se–Ag 100°) and 8 Ga. Through its 4 Se, Ga shares corners with 8 Ag and 4 Ga (Ga–Se–Ga 115°).", "Another structure of this formula, one from the Materials Project in space group P-4m2, lies 35 meV per atom above the crystal.", "The relaxed crystal is itself among the listed phases, one from the Materials Project, and the Materials Project or the COD lists a sample in its space group.", "No moments survive from a start with parallel spins.", "The band gap is direct, at Γ."]}, "run_times": {"relaxation_and_ground_state": ["r²SCAN single point, 3 runs (8 atoms): from 9 s (6×6×6 k-mesh) to 15 s (75 k-points, spin-polarised) on 4 vCPUs, summing to 35 s.", "r²SCAN relaxation (8 atoms, 5×5×5 k-mesh, 4 steps): 9 s on 4 vCPUs (AMD EPYC 9R45).", "r²SCAN single point with band energies, 2 runs (8 atoms, 5×5×5 k-mesh): 8 s (bands at 3 k-points) and 22 s (bands at 70 k-points) on 4 vCPUs (Intel Xeon 6975P-C).", "Together these used 4.9 vCPU-minutes."]}}